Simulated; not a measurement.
{"formula": "LaMg11Cu", "space_group": "C2/m", "property": "plasma frequency and Fermi velocity", "method": {"name": "r²SCAN", "program": "The DFT code and BoltzTraP2 26.3.1", "known_error": "In our tests on 28 metals, its plasma frequencies missed the measured ones by 13% in the median and were mostly too high, most of all in the magnets Fe and FeSn, at 1.7 and 2.6 times the measured."}, "notes": ["BoltzTraP2 interpolated the bands from 13514 irreducible k-points. The sums over the Fermi surface are at 300 K, without spin–orbit coupling. The plasma frequency is Drude's, unscreened. All electrons are taken to have one mean free path λ, which isn't calculated. Correlations that make electrons heavier are left out."], "structure": {"cell": {"a": 5.694, "b": 14.446, "c": 7.679, "beta": 110.38}, "sites": [["La", "2a", 0, 0, 0], ["Mg", "2c", 0, 0, 0.5], ["Mg", "4e", 0.25, 0.25, 0], ["Mg", "8j", 0.0977, 0.3961, 0.2233], ["Mg", "8j", 0.1833, 0.1717, 0.3593], ["Cu", "2d", 0, 0.5, 0.5]], "relaxed_in": "r²SCAN", "starting_structure": "a calculated one from the Alexandria database"}, "values": {"plasma_frequency_eV": 3.9, "rms_fermi_velocity_1e5_m_per_s": 5.79, "resistivity_times_mean_free_path_1e-16_ohm_m2": 20.4, "lowest_plasma_frequency_eV": 3.21, "highest_plasma_frequency_eV": 4.92, "resistivity_times_mean_free_path_along_best_axis_1e-16_ohm_m2": 13.7, "resistivity_times_mean_free_path_along_worst_axis_1e-16_ohm_m2": 28.0}, "ground_state": {"method": "r²SCAN", "program": "dft", "energy_above_hull_meV_per_atom": 19, "magnetic_order": "none"}, "notes_on_the_results": {"notes": ["The plasma frequency is 4.92 eV along a, 3.33 normal to the ab plane and 3.21 along b, with a root mean square of 3.90. On their own k-mesh, these sums have 0.40 states per eV and atom at the Fermi level.", "The resistivity times λ is 13.7 × 10⁻¹⁶ Ω m² along a, 26.1 normal to the ab plane and 28.0 along b, with a harmonic mean of 20.4."]}, "run_times": {"this_property": ["r²SCAN single point with band energies, 20 runs (13 atoms, 192 k-points): from 20 s (bands at 320 k-points) to 65 s (bands at 1,690 k-points) on 16 vCPUs (AMD EPYC), summing to 14 min.", "BoltzTraP2, band interpolation and Boltzmann transport, 4 runs (13 atoms, 7 bands): from 4 s (97 irreducible k-points) to 20 s (1,646 irreducible k-points) on 4 vCPUs (AMD EPYC), summing to 37 s.", "BoltzTraP2, band interpolation and Boltzmann transport, 2 runs (13 atoms, 7 bands): 57 s (4,599 irreducible k-points) and 11 min (13,514 irreducible k-points) on 32 vCPUs.", "Together these used 9.9 vCPU-hours."]}}